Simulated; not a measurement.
{"film": "RhSi", "face": "MnP-type RhSi(011)", "precursor": "RhCp(CO)2", "co_reactants": ["SiHCl3", "H2"], "abbreviations": {"CpH": "cyclopentadiene, C5H6", "Cp": "cyclopentadienyl, C5H5"}, "about": "A calculated cycle of thermal atomic layer deposition (ALD), in growth on one face of the film itself, so it says nothing of nucleation on another material. Its values are calculated, and use a measurement only where they say so. The precursor and the process may never have been tried, and volatility wasn't calculated. * marks an adsorbed species, (g) a gas and (s) a solid. Formulas show which atoms are joined, and no multiple bonds.", "caveat": "In rev-vdW-DF2's tests of this slab with Cl, CO and an adatom, a finer k-mesh than the energies' moved an energy of adsorption by up to 0.02 eV (1.2%), and more held layers by 0.05 eV (3.8%), where the percentages are of those energies' mean size. The film is taken to be this form of the crystal, though it may grow in another, or be amorphous.", "series": ["Thermal ALD on MnP-type RhSi(011) with SiHCl3 and then H2, in which the metal's precursor changes", "Thermal ALD on MnP-type RhSi(011) from RhCp(CO)2, in which the co-reactant changes", "Thermal ALD from RhCp(CO)2 and SiHCl3 and then H2, in which the film or its face changes"], "conditions": "RhCp(CO)2 at 10 Pa for 2 s, then SiHCl3 at 100 Pa for 10 s, then H2 at 100 Pa for 10 s, each followed by 5 s in vacuum.", "method": {"slab": "The slab was cut from the crystal at rev-vdW-DF2's lattice (a = 5.570, b = 3.107, c = 6.393 Å), and is 7.0 Å thick, with its lowest 50% of atoms held and Si outermost. In rev-vdW-DF2 it had the lowest surface energy of 38 endings of 9 low-index faces that aren't polar, each in its smallest cell, at chemical potentials midway between those of the film's equilibria with its two neighbouring solids.", "dft": "Plane-wave PAW DFT in our DFT code. Each adsorbed fragment and each step was calculated alone on a slab about 11 to 14 Å wide. Learned potentials proposed poses and paths, and rev-vdW-DF2 gave the structures and the adsorbates' harmonic vibrations. r²SCAN+rVV10, optB88-vdW and RPBE are single points on those. optB88-vdW is close kin to rev-vdW-DF2, so their agreement shows little. RPBE has no dispersion, and can leave a molecule unbound on those structures, which acts as a false barrier to its landing, so its kinetics means little for bulky precursors.", "network": "The steps were listed by rule: the loss of each ligand, the scissions of small fragments, chosen transfers of H and of ligands, and the ways to volatile products. A step outside that list may be faster. A metal complex or silane that any of our cycles doses is taken only in the pose in which it lands, even where a step makes it on the face. Some have a form that is lower by 0.2 to about 2 eV, so such a step can be far too slow. A larger ligand breaks down only by the one or two routes that a rough search with the learned potential PET-MAD found easiest, and takes H in one order. That choice matters: for one Ru precursor, adding other cycles' carbon fragments cut the growth 7 to 600 times, and the precursor's own deposition thousands of times.", "rates": "Harmonic transition-state theory, on the adsorbates' own modes less a saddle's lowest, with those under 50 cm⁻¹ raised to that, and ideal gases with their full entropy. There's no tunnelling, and equivalent paths count once. Diffusion and a molecule's landing in its adsorbed state are assumed to have no barrier. An atom joins or leaves a solid, with no barrier, as a bare adatom. On a flat face a lone one usually lies well above the solid, so the last ligand may leave more easily at a real step or island. A metal atom can also do so with one of the face's O, as at a kink, and in a further run with one halogen. Either can give etching, which may or may not be real. Where DFT's layers of a compound film's own elements, or of Al or Zn, gather into islands, atoms also pass straight between those and the solids, which can speed etching as well as growth, though a step's values are a lone adatom's. Other atoms first have to leave theirs.", "simulation": "Our own mean-field rate equations, with 15 sites a nm² and nothing fitted to measurements, ran from the clean face for up to 100 cycles. Residues can go on building up for thousands, so even a growth that isn't marked as still changing may later fall, or stop. By-products never return, one with a metal, Si or B but no C or H leaves no faster than its vapour pressure in that functional allows (where it isn't also a reactant, and the calculated solids and 100 Pa of O2 can make it up; RPBE's is often many powers of ten above the others', and can give false etching), and the face keeps its structure. In a cycle, residues stay on top and block the face, and a solid that their chemical potentials favour is only noted. The precursor was also run by itself, on the steps that all its cycles on this face share, and once more with its metal's carbides, nitrides, oxides and phosphides free to grow and one atomic layer of the film within reach. Any carbon of its own can also become graphite, with no barrier, in a third such run, and in no other. In those three its own O, and its N except on a nitride, are crowded as its other fragments are. No other solid has a surface of its own, so the model can miss the growth of an oxide that ends a real window. The cycles ended sooner only where they repeated exactly, or were very slow to integrate. Any others are marked as still changing if their deposit varied by over 5% plus 0.005 atoms a nm² in the last 30, unless they swing. A swing's mean can depend on the time steps. The metal and each calculated compound of the film's two elements can grow, with no barrier to nucleation or to mixing, though a bare metal atom reaches a compound only through its pure solid, and one atomic layer of the earlier film can react in each cycle, or in the whole of a reactant's run by itself. Many windows rest on that depth. Si or B that nothing takes up stays adsorbed, so its dose limits itself by assumption. Bare foreign adatoms that are under 1e-20 a site name no solid, unless the face also holds islands of them, or bare carbon chains. A gas whose solids weren't calculated is assumed to have another halide's vapour pressure: RhCl3 takes RhI3's. In rev-vdW-DF2 at 300 °C, 37 pairs of one metal's like chlorides, bromides and iodides, of which at least one was under 100 Pa, differed by a mean 0.8 powers of ten (6% of the free energy of vaporisation), and Mo's and Rh's fluorides by up to 4.", "crowding": "A fragment's binding weakens as in DFT's layers of it, or of one with the same two or more atoms other than H, and steeply beyond the densest, which a small cell can make too sharp for a large ligand. Any other, and NH3, is raised by the layer's spreading pressure times its van der Waals footprint, and if it's volatile by at most its binding. Any attraction in DFT's layers is left out, unless single atoms gather into islands. A gas with a calculated vapour pressure counts as volatile above 1e-4 Pa, a sharp switch that can itself start or stop the growth. Only this cycle's own layers lend their curves, so another cycle on this face may crowd the same fragment differently. A molecule that may lie on top of the layer takes almost no room, so one that evaporates slowly can pile up past a layer. A metal complex's saddle is raised as its reactants are, and any other by the mean of its two sides. There are no hydrogen bonds between unlike species, so NH3 and H2O are hindered too much. In 5678 of our rev-vdW-DF2 calculations of a fragment or a saddle in a layer of another, made after this rule was chosen, the mean rise was 0.52 eV, and 0.80 eV by this rule, whose mean error was 0.50 eV (77% of the rises' mean size). 40% of those layers were of O, CO, Cl or F, and 75% on pure metals. A full layer can jam, since a step's products need their whole size in it, which can give a false lack of growth. Growth can be very sensitive to those sizes: making one residue 7% smaller cut one cycle's a hundredfold, and giving fragments that differ only in H their own sizes, in place of one, moved some onsets by over 200 K, in several functionals alike. The model also assumes that H crowds only H, that bare metal atoms crowd only each other, that a co-reactant's own O, N, halogen, Si, B, Al or Zn species crowd only each other (but for O beside a halide or oxide precursor), and that all the rest crowd each other. In DFT's layers those groups do crowd each other. The assumption stands in for a real layer's defects and for reactions on top of it, so the groups' amounts can add up to more than a real face holds. One further run has a single group. Where a layer was calculated in two cells, and its lone fragment binds more strongly in the wider one than in the narrower, that gain is left out, as is any smaller repulsion."}, "checks_against_measurements": ["This model missed our pass mark against published processes (70% of each outcome right, and temperatures within 50 K, better than guessing their median and 75% in order). So did an earlier version, whose cases guided its changes. It ran at its own doses, on flat faces, and is fitted to no case, but wasn't built blind to any. Growth counted, self-limited or not, at any temperature that the paper tried, unless one foreign solid stayed favoured. The figures are rev-vdW-DF2's. Its new cases are too few for a pass. Of 6 processes that grew the metal, it grew it in 3, but all of those are just old cases with one more dose. In 6 that grew an oxide or a nitride, it grew no metal, but nothing else either. For 7 precursors, its temperatures of decomposition were a mean 219 K from the published ones (42% of the absolute temperature; +162 K with its sign), or 120 K (23%; +40 K) if their carbon can become graphite, against 85 K for guessing their median. Many of the published ones are only upper bounds, and one is disputed. On the old cases, which are no test of the changes, it grew the metal in 19 of the 24 that did (RPBE in 4, and rev-vdW-DF2 in 2 if every adsorbate crowds every other), and wrongly in 3 of the 11 that didn't. It was off by 78 K (16%; +58 K) in 18 lowest reported temperatures of growth, against 47 K for guessing, and by 267 K (50%; +255 K) in 8 of decomposition, or 126 K (24%; +37 K) with graphite, against 86 K. Temperatures outside 50 to 650 °C count as those ends, and without graphite 9 of the 15 precursors didn't decompose below 650 °C. Most of the processes that grew the metal burn the ligands of Ru, Rh or Ir, and none confirms the model's growth from a chloride, or of a silicide or an aluminide.", "Against the tabulated enthalpies of 26 whole reactions of 12 precursors (halides, carbonyls and RuO₄), for each molecule of precursor, the mean absolute error was 1.57 eV (47% of the mean size) in rev-vdW-DF2, 1.59 (47%) in r²SCAN+rVV10, 1.94 (57%) in optB88-vdW and 1.76 (52%) in RPBE. Every one was too far uphill in every method, so the methods' spread doesn't show this error. VASP repeated three of them in all but RPBE, and was a further 0.05 to 0.36 eV uphill (2% to 13% of the error). In rev-vdW-DF2, 93 differences between them of over 0.3 eV (5.1 on average) were 15% off, and 95% had the right sign. So rev-vdW-DF2 missed our pass mark (0.5 eV and 15%). For 3 that burn two precursors' ligands, the mean absolute error was 5.53 eV (8.9% of the mean size) in rev-vdW-DF2, 4.46 (7.1%) in r²SCAN+rVV10, 5.67 (9.1%) in optB88-vdW and 4.88 (7.8%) in RPBE. So rev-vdW-DF2 missed our pass mark (the same).", "Against 15 barriers of small molecules on Ru, Rh, Ir and NiAl, derived from measurements (three are those of functionals that match molecular beams, one of them RPBE), the mean absolute error was 0.41 eV (46% of the mean size) in rev-vdW-DF2, 0.50 (55%) in r²SCAN+rVV10, 0.35 (39%) in optB88-vdW and 0.16 (18%) in RPBE. On average rev-vdW-DF2 put the 7 from the gas 0.56 eV (77%) too low, the 5 splittings on the surface 0.29 eV (31%) too low and the 3 recombinations 0.28 eV (22%) too high. In rev-vdW-DF2, 29 differences between them of over 0.2 eV (0.87 on average) were 58% off, and 86% had the right sign. So rev-vdW-DF2 missed our pass mark (0.2 eV and 25%, with differences under 50% off and 85% right in sign). RPBE met it. Trends between faces are barely tested. No measured case had a halogen, a precursor or a large ligand, or was on Mo or a silicide.", "Against 9 binding energies of H, O and small molecules on Ru, Rh and Ir, derived from measurements, the mean absolute error was 0.33 eV (29% of the mean size) in rev-vdW-DF2, 0.49 (43%) in r²SCAN+rVV10, 0.33 (29%) in optB88-vdW and 0.29 (25%) in RPBE. In rev-vdW-DF2, all of them were too strong. RPBE's error is mostly that of NH₃ and two alkanes, which it binds too weakly or not at all. In rev-vdW-DF2, 7 differences between them of over 0.2 eV (0.61 on average) were 25% off, and 100% had the right sign. So rev-vdW-DF2 missed our pass mark (0.2 eV and 25%, with differences under 50% off and 85% right in sign). Trends between faces are barely tested. No measured case had a halogen, a precursor or a large ligand, or was on Mo or a compound."], "this_network": {"fragments": 83, "steps": {"with a saddle": 115, "with no saddle on their lowest proposed path": 2, "with an estimated top": 5, "dropped, since a fragment of theirs falls apart by itself": 1}, "layers": 18}, "how_steps_are_given": "Each functional's list is the reaction energy and the barrier (electronic, in eV), and log10 of the rate constant per second at 200, 300 and 400 °C. All are for the bare face, and count from reactants that lie apart, so crowding changes them. A rate is the constant times each reactant's coverage, and a landing's is for one site at its dose's pressure. The bonds and the prefactor are rev-vdW-DF2's, and the prefactor goes with the electronic barrier at 300 °C. The lists of fastest steps rank only scissions, chosen transfers and desorption, and not additions or most other reverse steps, which may be faster.", "cycle": {"simulation": "rev-vdW-DF2's at 275 °C", "outcome": "self-limited growth", "its last cycle's balance for each Rh atom, to two figures, without traces but with side reactions, which an endless supply of gas can make huge": "RhCp(CO)2(g) + 2.5 SiHCl3(g) + 1.5 H2(g) → 0.012 Rh5Si3(s) + 0.94 RhSi(s) + CpH(g) + 1.5 SiCl2(g) + 2 CO(g) + 4.4 HCl(g)", "route": "One closed route along that cycle's net flows, for one unit of RhSi. Others run beside it, so its net reaction needn't be the balance.", "net": {"reaction": "RhCp(CO)2(g) + SiHCl3(g) + 3/2 H2(g) → RhSi(s) + CpH(g) + 2 CO(g) + 3 HCl(g)", "electronic energy, and free energy at 200, 300 and 400 °C with each gas at 1 bar, in eV": {"rev-vdW-DF2": [1.97, 0.22, -0.13, -0.48], "r²SCAN+rVV10": [2.12, 0.37, 0.02, -0.33], "optB88-vdW": [2.14, 0.38, 0.03, -0.31], "RPBE": [1.9, 0.15, -0.2, -0.55]}, "agreement": "The functionals disagree on the sign at 300 °C, where they differ by up to 0.23 eV.", "by_other_methods": {"about": "Enthalpy at 298 K, partly from measurement. The gases and the solid's free atoms are in each method, in Gaussians, with rev-vdW-DF2's vibrations. The atoms condense by their elements' measured enthalpies of sublimation (CRC Handbook, 2000), and a compound forms from its elements in rev-vdW-DF2. It has no spin–orbit coupling, whose lowering of a heavy atom would put deposition further downhill. No rate or simulation uses it. Against the tabulated enthalpies of 12 reductions of gaseous halides and oxides by H₂, the mean absolute error was 0.46 eV (20% of the mean size) in ωB97M-V, 0.55 (23%) in ωB97M(2) and 0.35 (15%) in CCSD(T). So ωB97M-V missed our pass mark (0.5 eV and 15%). On the 26 reactions by which the slabs' methods were checked, the mean absolute error was 0.72 eV (21% of the mean size) in ωB97M-V, 0.85 (25%) in ωB97M(2) and 0.32 (9.4%) in CCSD(T). On the 3 that burn ligands, the mean absolute error was 1.68 eV (2.7% of the mean size) in ωB97M-V, 1.68 (2.7%) in ωB97M(2) and 0.32 (2.1%) in CCSD(T) (on the 1 that gave a value). No scored case had Rh or Ir.", "enthalpy_at_25_°C_eV": {"CCSD(T)": 1.24, "ωB97M-V": 0.95, "ωB97M(2)": 1.63}}}, "doses": [{"dose": "RhCp(CO)2", "sum": "RhCp(CO)2(g) → Rh(Cp)* + 2 CO(g)", "steps": [{"step": "RhCp(CO)2(g) → RhCp(CO)2*", "rev-vdW-DF2": [-1.97, 0.0, 3.7, 3.7, 3.7], "r²SCAN+rVV10": [-2.22, 0.0, 3.7, 3.7, 3.7], "optB88-vdW": [-2.02, 0.0, 3.7, 3.7, 3.7], "RPBE": [-0.45, 0.0, 2.6, 2.0, 1.5]}, {"step": "RhCp(CO)2* → RhCp(CO)* + CO*", "rev-vdW-DF2": [-0.68, 0.45, 8.7, 9.5, 10.1], "r²SCAN+rVV10": [-0.69, 0.48, 8.4, 9.3, 9.9], "optB88-vdW": [-0.59, 0.43, 9.0, 9.7, 10.2], "RPBE": [-0.66, 0.48, 8.4, 9.2, 9.8], "bonds_at_the_saddle": "Rh–C 2.80 Å", "log10_prefactor": 13.5}, {"step": "RhCp(CO)* → Rh(Cp)* + CO*", "rev-vdW-DF2": [-0.11, 0.05, 12.2, 12.3, 12.3], "r²SCAN+rVV10": [-0.08, 0.04, 12.3, 12.3, 12.4], "optB88-vdW": [-0.12, 0.03, 12.4, 12.4, 12.5], "RPBE": [-0.27, 0.0, 12.8, 12.7, 12.7], "bonds_at_the_saddle": "Rh–C 2.44 Å", "log10_prefactor": 12.7}, {"step": "CO* → CO(g)", "times": "2", "rev-vdW-DF2": [1.28, 1.28, 3.1, 5.3, 6.8], "r²SCAN+rVV10": [1.32, 1.32, 2.7, 5.0, 6.5], "optB88-vdW": [1.23, 1.23, 3.6, 5.7, 7.2], "RPBE": [0.81, 0.81, 8.1, 9.4, 10.4], "log10_prefactor": 16.6}]}, {"dose": "SiHCl3", "sum": "Rh(Cp)* + SiHCl3(g) → RhSi(s) + CpH(g) + 3 Cl*", "steps": [{"step": "Rh(Cp)* → Rh(cyclo[CCHCHCHCH])* + H*", "rev-vdW-DF2": [0.37, 1.66, -4.0, -1.1, 0.9], "r²SCAN+rVV10": [0.38, 1.82, -5.6, -2.5, -0.3], "optB88-vdW": [0.35, 1.7, -4.4, -1.5, 0.6], "RPBE": [0.83, 2.05, -8.1, -4.5, -2.0], "bonds_at_the_saddle": "C–H 1.75 Å", "log10_prefactor": 13.5}, {"step": "Rh(cyclo[CCHCHCHCH])* → Rh* + cyclo[CCHCHCHCH]*", "rev-vdW-DF2": [1.17, 1.65, -3.7, -0.7, 1.4], "r²SCAN+rVV10": [1.27, 1.78, -5.1, -1.9, 0.4], "optB88-vdW": [1.08, 1.58, -3.0, -0.2, 1.9], "RPBE": [1.17, 1.59, -3.1, -0.2, 1.8], "bonds_at_the_saddle": "Rh–C 2.51 Å", "log10_prefactor": 13.8}, {"step": "SiHCl3(g) → SiHCl3*", "rev-vdW-DF2": [-0.49, 0.0, 4.8, 4.8, 4.8], "r²SCAN+rVV10": [-0.55, 0.0, 4.8, 4.8, 4.8], "optB88-vdW": [-0.58, 0.0, 4.8, 4.8, 4.8], "RPBE": [0.23, 0.23, -1.0, -0.4, 0.1]}, {"step": "SiHCl3* → SiCl3* + H*", "rev-vdW-DF2": [0.04, 11.8, 11.8, 11.9], "r²SCAN+rVV10": [-1.07, 0.04, 11.7, 11.8, 11.8], "optB88-vdW": [-0.94, 0.08, 11.4, 11.5, 11.6], "RPBE": [-0.59, 0.14, 10.7, 10.9, 11.1], "bonds_at_the_saddle": "Si–H 1.56 Å", "log10_prefactor": 12.2}, {"step": "cyclo[CCHCHCHCH]* + H* → (Cp)*", "rev-vdW-DF2": [-0.29, 0.89, 4.0, 5.6, 6.7], "r²SCAN+rVV10": [-0.2, 1.11, 1.7, 3.7, 5.1], "optB88-vdW": [-0.28, 0.99, 3.0, 4.8, 6.0], "RPBE": [-0.39, 1.0, 2.9, 4.7, 5.9], "bonds_at_the_saddle": "C–H 1.78 Å", "log10_prefactor": 13.5}, {"step": "(Cp)* + H* → CpH*", "rev-vdW-DF2": [-0.48, 0.59, 6.4, 7.4, 8.1], "r²SCAN+rVV10": [-0.51, 0.64, 6.0, 7.0, 7.8], "optB88-vdW": [-0.42, 0.74, 4.9, 6.1, 7.0], "RPBE": [-0.36, 0.81, 4.1, 5.5, 6.4], "bonds_at_the_saddle": "C–H 1.64 Å", "log10_prefactor": 12.6}, {"step": "CpH* → CpH(g)", "rev-vdW-DF2": [1.77, 1.77, 0.4, 3.5, 5.7], "r²SCAN+rVV10": [2.01, 2.01, -2.1, 1.4, 3.9], "optB88-vdW": [1.75, 1.75, 0.6, 3.7, 5.8], "RPBE": [0.64, 0.64, 12.4, 13.1, 13.1], "log10_prefactor": 19.1}, {"step": "SiCl3* → SiCl2* + Cl*", "note": "Its lowest proposed path had no saddle. Any further barrier is the height of a pose on that path over the lowest one.", "rev-vdW-DF2": [-0.65, 0.0, 13.0, 13.1, 13.1], "r²SCAN+rVV10": [-0.69, 0.0, 13.0, 13.1, 13.0], "optB88-vdW": [-0.64, 0.0, 13.0, 13.0, 12.9], "RPBE": [-0.79, 0.0, 13.0, 13.1, 13.1], "log10_prefactor": 13.1}, {"step": "SiCl2* → SiCl* + Cl*", "rev-vdW-DF2": [-0.04, 0.29, 9.8, 10.4, 10.7], "r²SCAN+rVV10": [-0.01, 0.32, 9.5, 10.1, 10.5], "optB88-vdW": [-0.05, 0.3, 9.7, 10.3, 10.7], "RPBE": [-0.3, 0.22, 10.6, 11.0, 11.2], "bonds_at_the_saddle": "Si–Cl 3.46 Å", "log10_prefactor": 12.9}, {"step": "SiCl* → Cl* + Si*", "rev-vdW-DF2": [0.39, 8.2, 8.9, 9.4], "r²SCAN+rVV10": [-0.35, 0.46, 7.4, 8.3, 8.9], "optB88-vdW": [-0.38, 0.4, 8.0, 8.7, 9.3], "RPBE": [-0.28, 0.49, 7.1, 8.0, 8.6], "bonds_at_the_saddle": "Si–Cl 2.31 Å", "log10_prefactor": 12.3}, {"step": "Rh* → Rh(s)", "reaction_energy_eV": {"rev-vdW-DF2": -0.7, "r²SCAN+rVV10": -0.77, "optB88-vdW": -0.65, "RPBE": -0.54}}, {"step": "3/4 Rh(s) + Si* → 1/4 Rh3Si4(s)", "times": "4/3", "reaction_energy_eV": {"rev-vdW-DF2": -0.84, "r²SCAN+rVV10": -1.01, "optB88-vdW": -0.78, "RPBE": -0.84}}, {"step": "Rh3Si4(s) → 3 RhSi(s) + Si*", "times": "1/3", "reaction_energy_eV": {"rev-vdW-DF2": -0.31, "r²SCAN+rVV10": -0.2, "optB88-vdW": -0.33, "RPBE": -0.3}}]}, {"dose": "H2", "sum": "3/2 H2(g) + 3 Cl* → 3 HCl(g)", "steps": [{"step": "H2(g) → H2*", "times": "3/2", "rev-vdW-DF2": [-0.05, 0.0, 5.8, 5.7, 5.7], "r²SCAN+rVV10": [-0.05, 0.0, 5.8, 5.7, 5.7], "optB88-vdW": [-0.07, 0.0, 5.8, 5.7, 5.7], "RPBE": [0.01, 0.01, 5.8, 5.7, 5.7]}, {"step": "H2* → 2 H*", "times": "3/2", "note": "Its top is the highest of several saddles.", "rev-vdW-DF2": [-0.52, 0.21, 8.6, 8.8, 9.0], "r²SCAN+rVV10": [-0.69, 0.15, 9.3, 9.4, 9.5], "optB88-vdW": [-0.55, 0.32, 7.4, 7.8, 8.1], "RPBE": [-0.46, 0.39, 6.7, 7.3, 7.7], "bonds_at_the_saddle": "H–H 1.30 Å", "log10_prefactor": 10.7}, {"step": "Cl* + H* → HCl*", "times": "3", "rev-vdW-DF2": [1.31, 1.39, -1.0, 1.5, 3.3], "r²SCAN+rVV10": [1.46, 1.57, -2.9, -0.1, 1.9], "optB88-vdW": [1.38, 1.49, -2.1, 0.6, 2.5], "RPBE": [1.33, 1.46, -1.7, 0.9, 2.8], "bonds_at_the_saddle": "Cl–H 1.41 Å", "log10_prefactor": 13.8}, {"step": "HCl* → HCl(g)", "times": "3", "rev-vdW-DF2": [10.8, 11.3, 11.7], "r²SCAN+rVV10": [0.37, 0.37, 10.4, 11.0, 11.4], "optB88-vdW": [0.37, 0.37, 10.4, 11.0, 11.4], "RPBE": [-0.01, 0.0, 13.0, 13.1, 13.1], "log10_prefactor": 14.3}]}]}, "competing_reactions": {"fastest_steps_of_each_reactant_and_ligand": {"RhCp(CO)2*": [{"step": "RhCp(CO)2* → RhCp(CO)* + CO*", "values": "as above"}, {"step": "RhCp(CO)2* → Rh(CO)2* + (Cp)*", "rev-vdW-DF2": [-0.95, 8.8, 9.3, 9.7], "r²SCAN+rVV10": [-0.96, 0.35, 8.7, 9.3, 9.7], "optB88-vdW": [-0.94, 0.35, 8.7, 9.3, 9.7], "RPBE": [-0.89, 0.56, 6.4, 7.4, 8.1], "bonds_at_the_saddle": "Rh–C 2.15 Å", "log10_prefactor": 12.3}, {"step": "RhCp(CO)2* + H* → Rh(CO)2* + CpH*", "note": "Its top isn't a converged saddle, but is held where a learned potential's was.", "rev-vdW-DF2": [-1.43, 2.3, 4.1, 5.3], "r²SCAN+rVV10": [-1.47, 1.06, 1.6, 3.4, 4.8], "optB88-vdW": [-1.36, 1.13, 0.7, 2.8, 4.2], "RPBE": [-1.25, 1.33, -1.3, 1.1, 2.8], "log10_prefactor": 12.7}, {"step": "RhCp(CO)2* → RhCp(CO)2(g)", "rev-vdW-DF2": [1.97, 1.97, -2.0, 1.5, 3.9], "r²SCAN+rVV10": [2.22, 2.22, -4.7, -0.7, 2.1], "optB88-vdW": [2.02, 2.02, -2.5, 1.1, 3.6], "RPBE": [0.45, 0.45, 13.0, 13.1, 13.1], "log10_prefactor": 18.8}], "SiHCl3*": [{"step": "SiHCl3* → SiHCl3(g)", "rev-vdW-DF2": [0.49, 0.49, 11.1, 11.9, 12.4], "r²SCAN+rVV10": [0.55, 0.55, 10.5, 11.4, 11.9], "optB88-vdW": [0.58, 0.58, 10.2, 11.1, 11.7], "RPBE": [-0.23, 0.0, 13.0, 13.1, 13.1], "log10_prefactor": 16.2}, {"step": "SiHCl3* → SiCl3* + H*", "values": "as above"}, {"step": "SiHCl3* → SiHCl2* + Cl*", "note": "Its top isn't a converged saddle, but is held where a learned potential's was.", "rev-vdW-DF2": [-1.49, 0.16, 10.7, 11.0, 11.2], "r²SCAN+rVV10": [-1.59, 0.19, 10.4, 10.7, 10.9], "optB88-vdW": [-1.37, 0.19, 10.4, 10.7, 10.9], "RPBE": [-1.2, 0.28, 9.4, 9.9, 10.3], "log10_prefactor": 12.3}], "H2*": [{"step": "H2* → H2(g)", "rev-vdW-DF2": [0.05, 0.05, 11.7, 11.7, 11.6], "r²SCAN+rVV10": [0.05, 0.05, 11.7, 11.7, 11.6], "optB88-vdW": [0.07, 0.07, 11.6, 11.5, 11.5], "RPBE": [-0.01, 0.0, 12.4, 12.3, 12.1], "log10_prefactor": 12.2}, {"step": "H2* → 2 H*", "values": "as above"}], "(Cp)*": [{"step": "(Cp)* → cyclo[CCHCHCHCH]* + H*", "rev-vdW-DF2": [0.29, 1.19, 1.5, 3.4, 4.8], "r²SCAN+rVV10": [0.2, 1.31, 0.2, 2.4, 3.9], "optB88-vdW": [0.28, 1.27, 0.6, 2.8, 4.3], "RPBE": [0.39, 1.39, -0.6, 1.7, 3.4], "bonds_at_the_saddle": "C–H 1.78 Å", "log10_prefactor": 13.9}, {"step": "(Cp)* → CHCHCHCHCH*", "rev-vdW-DF2": [0.46, 1.84, -6.0, -2.7, -0.4], "r²SCAN+rVV10": [0.33, 1.9, -6.7, -3.3, -0.9], "optB88-vdW": [0.52, 1.81, -5.7, -2.5, -0.2], "RPBE": [0.79, 1.83, -5.9, -2.6, -0.4], "bonds_at_the_saddle": "C–C 2.73 Å", "log10_prefactor": 13.4}], "CO*": [{"step": "CO* → CO(g)", "values": "as above"}, {"step": "CO* → C* + O*", "rev-vdW-DF2": [1.58, 2.48, -13.8, -9.2, -6.0], "r²SCAN+rVV10": [1.52, 2.57, -14.7, -10.0, -6.7], "optB88-vdW": [1.5, 2.41, -13.0, -8.6, -5.5], "RPBE": [1.65, 2.48, -13.8, -9.2, -6.0], "bonds_at_the_saddle": "C–O 2.26 Å", "log10_prefactor": 12.6}]}, "the_precursor_alone": {"about": "One dose and purge of the precursor on the clean face at 400 °C, in rev-vdW-DF2's simulation.", "gases_given_off_less_taken_up_per_nm2": {"CO(g)": 14, "RhCp(CO)2(g)": -7.1, "CpH(g)": 2.8, "H2(g)": 0.78, "C2H2(g)": 0.0075}, "left_on_each_nm2": {"cyclo[CCHCHCHCH]*": 4.0}, "one_of_its_routes": "RhSi(s) + RhCp(CO)2(g) → Rh2Si(s) + 1/2 CpH(g) + 1/2 cyclo[CCHCHCHCH]* + 2 CO(g)", "steps": [{"step": "RhCp(CO)2(g) → RhCp(CO)2*", "values": "as above"}, {"step": "RhCp(CO)2* → RhCp(CO)* + CO*", "values": "as above"}, {"step": "RhCp(CO)* → Rh(Cp)* + CO*", "values": "as above"}, {"step": "Rh(Cp)* → Rh(cyclo[CCHCHCHCH])* + H*", "values": "as above"}, {"step": "Rh(cyclo[CCHCHCHCH])* → Rh* + cyclo[CCHCHCHCH]*", "values": "as above"}, {"step": "cyclo[CCHCHCHCH]* + H* → (Cp)*", "times": "1/2", "values": "as above"}, {"step": "(Cp)* + H* → CpH*", "times": "1/2", "values": "as above"}, {"step": "CpH* → CpH(g)", "times": "1/2", "values": "as above"}, {"step": "CO* → CO(g)", "times": "2", "values": "as above"}, {"step": "Rh* → Rh(s)", "values": "as above"}, {"step": "2 RhSi(s) → Rh2Si(s) + Si*", "times": "1/2", "reaction_energy_eV": {"rev-vdW-DF2": 0.71, "r²SCAN+rVV10": 0.86, "optB88-vdW": 0.68, "RPBE": 0.69}}, {"step": "3/4 Rh(s) + Si* → 1/4 Rh3Si4(s)", "times": "4/3", "values": "as above"}, {"step": "2/5 Rh3Si4(s) → 3/5 Rh2Si(s) + Si*", "times": "5/6", "reaction_energy_eV": {"rev-vdW-DF2": 0.3, "r²SCAN+rVV10": 0.43, "optB88-vdW": 0.28, "RPBE": 0.3}}]}, "by_thermodynamics": {"about": "Each reactant's most favourable overall reaction by itself or with the film, whatever its rate, among the calculated solids and this network's gases, by rev-vdW-DF2's free energy at 300 °C.", "RhCp(CO)2": {"reaction": "4 RhSi(s) + RhCp(CO)2(g) → Rh5Si3(s) + SiO2(s) + 23/4 C(s) + 5/4 CH4(g)", "electronic energy, and free energy at 200, 300 and 400 °C with each gas at 1 bar, in eV": {"rev-vdW-DF2": [-7.81, -7.38, -7.29, -7.2], "r²SCAN+rVV10": [-8.4, -7.97, -7.89, -7.79], "optB88-vdW": [-8.09, -7.65, -7.57, -7.48], "RPBE": [-5.85, -5.41, -5.33, -5.24]}, "agreement": "The functionals agree on the sign at 300 °C, where they differ by up to 2.56 eV, or 36% of its mean size."}, "SiHCl3": {"reaction": "3/4 RhSi(s) + SiHCl3(g) → 1/4 Rh3Si4(s) + 3/4 SiCl4(g) + 1/2 H2(g)", "electronic energy, and free energy at 200, 300 and 400 °C with each gas at 1 bar, in eV": {"rev-vdW-DF2": [-0.01, -0.08, -0.09, -0.1], "r²SCAN+rVV10": [-0.02, -0.09, -0.1, -0.11], "optB88-vdW": [0.02, -0.05, -0.06, -0.07], "RPBE": [0.06, -0.01, -0.02, -0.03]}, "agreement": "The functionals agree on the sign at 300 °C, where they differ by up to 0.08 eV."}, "H2": "none"}, "decomposition_in_the_gas": {"method": "Single points in Gaussian bases in our DFT code, on PBE0-D3(BJ) structures, for the single steps that a search with the learned potential OrbMol-v2 found likeliest. Saddles have transition-state theory's rates, and bonds that break without one a ceiling, from rejoining at every collision. The rates are for 10 Pa of the vapour in 100 Pa of N2, and are forward ones alone, so less is lost where the products rejoin. Surfaces, chains and routes of several steps aren't counted, and can be far faster. Against 5 measured rates of silanes' and aluminium alkyls' eliminations at high pressure, the rates were off by a mean factor of 18.1 in ωB97M-V, 19.8 in PBE0-D3(BJ) and 86.0 in r²SCAN-D4. As free-energy barriers, in ωB97M-V, 8 differences between them of over 0.2 eV (0.68 on average) were 29% off, and 100% had the right sign. So ωB97M-V missed our pass mark (tenfold, with differences under 50% off and 85% right in sign). No transition metal's rate was checked, nor the slowing at low pressure. These rates aren't in the simulation.", "RhCp(CO)2": {"fastest_at_400_°C": "RhCp(CO)2 → RhCp(CO) + CO", "log10 of a ceiling on the calculated channels' forward rate per second at 200, 300 and 400 °C": {"ωB97M-V": [-5.1, -1.1, 1.8], "PBE0-D3(BJ)": [-8.3, -3.7, -0.5], "r²SCAN-D4": [-9.8, -5.0, -1.6], "ωB97M(2)": [-7.9, -3.4, -0.2], "CCSD(T)": [-7.0, -2.6, 0.5]}}, "SiHCl3": {"fastest_at_400_°C": "SiHCl3 → SiCl2 + HCl", "log10 of the calculated channels' forward rate per second at 200, 300 and 400 °C": {"ωB97M-V": [-18.0, -12.5, -8.6], "PBE0-D3(BJ)": [-16.2, -11.0, -7.4], "r²SCAN-D4": [-15.6, -10.5, -7.0], "ωB97M(2)": [-18.8, -13.1, -9.2], "CCSD(T)": [-18.4, -12.8, -8.9]}}, "H2": {"fastest_at_400_°C": "H2 → 2 H", "log10 of a ceiling on the calculated channels' forward rate per second at 200, 300 and 400 °C": {"ωB97M-V": [-39.8, -31.6, -25.8], "PBE0-D3(BJ)": [-38.0, -30.1, -24.5], "r²SCAN-D4": [-39.4, -31.3, -25.6], "ωB97M(2)": [-39.8, -31.6, -25.8], "CCSD(T)": [-40.2, -31.9, -26.1]}}}}, "simulated_growth": {"about": "Simulated every 25 °C. Growth is the metal's atoms a nm² in the last cycle, and counts from 0.15. It's unlimited, as in chemical vapour deposition, if it's over 30 or if a dose of the precursor by itself still deposits over a quarter as much after 200 to 1,900 s of it, on the shared steps, which lack any traps or routes that this cycle's add. That deposit may then still be changing, by tenfold or more. What one reactant deposits otherwise is named at about that share, and etching is a net loss of the metal. Such rates assume an endless supply of gas. Self-limited growth needn't be saturated, since the cycle may clear the residues that stop a reactant by itself. A window is where growth is self-limited, the metal's share of the deposit is within 9 at.% of the film's, the precursor doesn't go on depositing with its residues, and no foreign solid is named. One is named only if it's favoured at the end of every dose (in unlimited growth, of the precursor's), among the elements and the incomplete set of compounds, nearly all binary, that were calculated. The face also has to hold over one atom a nm² of each of its foreign elements, even if only in whole ligands, so a solid may be favoured within a window too. Of several, the one that gains most for each of its atoms is named, though another may be more stable. All four functionals put every checked deposition from a halide, a carbonyl or RuO4 too far uphill, by about half of its enthalpy's mean size, so a lack of growth, or etching, may be false even where they agree.", "doubt": "At 375 °C in r²SCAN+rVV10; 550 °C in RPBE the deposit's ratio of Si to Rh is over an eighth off 1, so some or all of it is another silicide or the metal, though it counts as RhSi. The precursor's carbon has no sink in the model's main runs, so any that stays shuts the face, and limits the growth by assumption. A lack of deposition by the precursor alone, or a window's upper end, is therefore no sign that it's stable. In the other limit, if its carbon can also become graphite with no barrier, which may be too easy, the precursor alone first goes on depositing at 625 °C in rev-vdW-DF2. Only bare C atoms and chains become graphite, so any other fragments can jam the face, and delay that by over 100 K. In rev-vdW-DF2 at 350 to 375 °C a dose converts or removes nearly all of the main solid in the one layer within reach, so with a deeper reach it might go on. Whether rev-vdW-DF2 has a window rests on which adsorbates are assumed to crowd each other.", "rev-vdW-DF2": {"outcomes": {"50 to 250 °C": "no growth of RhSi", "275 °C": "self-limited growth", "300 to 325 °C": "self-limited growth, off the film's composition", "350 to 375 °C": "self-limited growth, off the film's composition; a dose converts or removes nearly all of the main solid within reach, so the amounts may depend on that assumed depth", "400 to 650 °C": "self-limited growth, off the film's composition"}, "°C": [100, 150, 200, 250, 300, 350, 400], "Rh in a cycle": [0, 0, 0, 0.1, 2.4, 3.7, 3.5], "Si in a cycle": [0, 0, 0, 0.1, 1.6, 1.9, 1.8], "Rh from the precursor alone, with no sink for its carbon": [0, 0.017, 0, 0.029, 0, 0, 0], "Rh from the precursor alone, if its residues can form solids, and its carbon graphite, with no barrier": [0, 0.017, 0, 0.029, 0, 0, 0], "still_changing_in_the_last_cycle": "125 and 225 °C", "C left in broken ligands by its first dose": [11, 8.8, 0.46, 0.74, 6.2, 16, 22], "at_250_°C_where_the_cycles_give_no_growth": {"left_on_each_nm2": {"Rh(Cp)*": 2.8, "cyclo[CH(SiCl2)CHCHCHCH]*": 1.2, "Cl*": 1.0, "cyclo[CH(SiCl)CHCHCHCH]*": 0.44}, "most_limiting_step": "Rh(cyclo[CCHCHCHCH])* → Rh* + cyclo[CCHCHCHCH]*, in the dose and purge of SiHCl3. Its barrier on the bare face is 1.65 eV. Made ten times faster both ways, it raises the growth a few cycles later from 0.1 to 0.32, the most of 17 tried that pile up no residue. Over the last 20 of 200 more cycles the mean growth is 0.32 with that haste, and 0.1 without. It makes a bare adatom, which real growth may not need."}}, "r²SCAN+rVV10": {"outcomes": {"50 to 300 °C": "no growth of RhSi", "325 to 375 °C": "self-limited growth", "400 to 500 °C": "self-limited growth, off the film's composition; a dose converts or removes nearly all of the main solid within reach, so the amounts may depend on that assumed depth", "525 to 625 °C": "self-limited growth, off the film's composition", "650 °C": "self-limited growth, off the film's composition; a dose converts or removes nearly all of the main solid within reach, so the amounts may depend on that assumed depth"}, "°C": [100, 150, 200, 250, 300, 350, 400], "Rh in a cycle": [0, 0.0077, 0, 0.0054, 0.099, 2.2, 4.2], "Si in a cycle": [0, 0.0077, 0, 0.0055, 0.099, 2.1, 2.5], "Rh from the precursor alone, with no sink for its carbon": [0, 0, 0, 0, 0.028, 0, 0], "Rh from the precursor alone, if its residues can form solids, and its carbon graphite, with no barrier": [0, 0, 0, 0, 0.028, 0, 0], "still_changing_in_the_last_cycle": "275 °C", "earlier_cycles_that_did_grow_where_the_last_doesn't,_if_ten_or_more": {"300 °C": 11}, "C left in broken ligands by its first dose": [4.9, 7.7, 6.3, 0.63, 0.64, 5.0, 16], "at_300_°C_where_the_cycles_give_no_growth": {"left_on_each_nm2": {"Rh(Cp)*": 3.0, "cyclo[CH(SiCl2)CHCHCHCH]*": 1.5, "Cl*": 0.45, "cyclo[CH(SiCl)CHCHCHCH]*": 0.36}, "most_limiting_step": "Rh(Cp)* → Rh(cyclo[CCHCHCHCH])* + H*, in the dose and purge of SiHCl3. Its barrier on the bare face is 1.82 eV. Made ten times faster both ways, it raises the growth a few cycles later from 0.099 to 0.43, the most of 21 tried that pile up no residue. Over the last 20 of 200 more cycles the mean growth is 0.43 with that haste, and 0.099 without."}}, "optB88-vdW": {"outcomes": {"50 to 225 °C": "no growth of RhSi", "250 °C": "self-limited growth", "275 to 650 °C": "self-limited growth, off the film's composition"}, "°C": [100, 150, 200, 250, 300, 350, 400], "Rh in a cycle": [0, 0, 0.0076, 0.2, 1.9, 3.5, 4.0], "Si in a cycle": [0, 0, 0.0076, 0.19, 0.94, 1.7, 1.9], "Rh from the precursor alone, with no sink for its carbon": [0, 0, 0, 0.027, 0, 0, 0], "Rh from the precursor alone, if its residues can form solids, and its carbon graphite, with no barrier": [0, 0, 0, 0.027, 0, 0, 0], "C left in broken ligands by its first dose": [8.2, 1.4, 1.0, 1.0, 4.1, 14, 22], "at_225_°C_where_the_cycles_give_no_growth": {"left_on_each_nm2": {"Cl*": 3.5, "Rh(Cp)*": 3.1, "cyclo[CH(SiCl2)CHCHCHCH]*": 0.58, "Rh(cyclo[CCHCHCHCH])*": 0.085}, "most_limiting_step": "Rh(Cp)* → Rh(cyclo[CCHCHCHCH])* + H*, in the dose and purge of SiHCl3. Its barrier on the bare face is 1.70 eV. Made ten times faster both ways, it raises the growth a few cycles later from 0.031 to 0.068, the most of 15 tried that pile up no residue. Over the last 20 of 200 more cycles the mean growth is 0.07 with that haste, and 0.031 without."}}, "RPBE": {"outcomes": {"50 to 350 °C": "no growth of RhSi", "375 °C": "no growth of RhSi, with solid C favoured", "400 to 475 °C": "self-limited growth, with solid C favoured", "500 to 550 °C": "self-limited growth", "575 to 650 °C": "self-limited growth, off the film's composition"}, "°C": [100, 150, 200, 250, 300, 350, 400], "Rh in a cycle": [0, 0, 0, 0, 0, 0.022, 0.19], "Si in a cycle": [0, 0, 0, 0, 0, 0.022, 0.19], "Rh from the precursor alone, with no sink for its carbon": [0, 0, 0, 0, 0, 0.0065, 0.018], "Rh from the precursor alone, if its residues can form solids, and its carbon graphite, with no barrier": [0, 0, 0, 0, 0, 0.0065, 0.018], "C left in broken ligands by its first dose": [0, 0, 0.0094, 0.018, 0.024, 0.038, 0.16], "at_375_°C_where_the_cycles_give_no_growth": {"left_on_each_nm2": {"Si*": 1.8, "Rh(Cp)*": 0.59}, "most_limiting_step": "Rh(Cp)* → Rh(cyclo[CCHCHCHCH])* + H*, in the dose and purge of SiHCl3. Its barrier on the bare face is 2.05 eV. Made ten times faster both ways, it raises the growth a few cycles later from 0.065 to 0.3, the most of 16 tried that pile up no residue. Over the last 20 of 200 more cycles the mean growth is 0.3 with that haste, and 0.065 without."}}, "rev-vdW-DF2, if every adsorbate crowds every other": {"50 to 250 °C": "no growth of RhSi", "275 to 650 °C": "self-limited growth, off the film's composition"}, "rev-vdW-DF2, if a metal atom can join or leave the film with one halogen, as at a kink": {"50 to 250 °C": "no growth of RhSi", "275 °C": "self-limited growth", "300 to 325 °C": "self-limited growth, off the film's composition", "350 to 375 °C": "self-limited growth, off the film's composition; a dose converts or removes nearly all of the main solid within reach, so the amounts may depend on that assumed depth", "400 to 650 °C": "self-limited growth, off the film's composition"}}, "one_simulated_cycle": {"about": "Cycle 8 of rev-vdW-DF2's simulation at 275 °C, on each nm². Only the largest amounts are given.", "doses": [{"dose": "RhCp(CO)2", "gases_given_off_less_taken_up": {"CO(g)": 1.5, "RhCp(CO)2(g)": -0.75, "H2(g)": 0.084}, "left_after_its_purge": {"Rh(Cp)*": 2.5, "Cl*": 2.1, "Rh(cyclo[CCHCHCHCH])*": 0.52, "cyclo[CH(SiCl)CHCHCHCH]*": 0.095, "cyclo[CH(SiCl2)CHCHCHCH]*": 0.087}, "change_in_solids": {"RhSi(s)": -0.73, "Rh5Si3(s)": 0.17}}, {"dose": "SiHCl3", "gases_given_off_less_taken_up": {"SiHCl3(g)": -1.9, "SiCl2(g)": 1.1, "H2(g)": 0.86, "HCl(g)": 0.43, "CpH(g)": 0.18}, "left_after_its_purge": {"Cl*": 5.1, "Rh(Cp)*": 1.9, "Rh(cyclo[CCHCHCHCH])*": 0.7, "cyclo[CCHCHCHCH]*": 0.32, "cyclo[CH(SiCl2)CHCHCHCH]*": 0.11}, "change_in_solids": {"RhSi(s)": 1.4, "Rh5Si3(s)": -0.2, "Rh2Si(s)": -0.022}}, {"dose": "H2", "gases_given_off_less_taken_up": {"HCl(g)": 2.9, "H2(g)": -2.0, "CpH(g)": 0.56}, "left_after_its_purge": {"Cl*": 2.4, "Rh(Cp)*": 2.1, "Rh(cyclo[CCHCHCHCH])*": 0.32, "cyclo[CCHCHCHCH]*": 0.05}, "change_in_solids": {"Rh5Si3(s)": 0.036}}]}, "simulated_window_up_to_400_°C": {"rev-vdW-DF2": "275 °C", "r²SCAN+rVV10": "325 to 375 °C", "optB88-vdW": "250 °C", "RPBE": "none", "agreement": "The functionals disagree on whether there is one.", "rev-vdW-DF2, if every adsorbate crowds every other": "none", "rev-vdW-DF2, if a metal atom can join or leave the film with one halogen, as at a kink": "275 °C", "what the precursor's own deposition leaves of each window if its carbon can also become graphite with no barrier": {"rev-vdW-DF2": "275 °C", "r²SCAN+rVV10": "325 to 375 °C", "optB88-vdW": "250 °C"}, "caveat": "Within rev-vdW-DF2's window, a long dose of the precursor by itself favours solid C. It might go on decomposing on that solid, which the model can't show, so a real window may end far lower.", "solids_within_a_cycle": "At 275 °C rev-vdW-DF2 favours solid C after RhCp(CO)2, by 0.98 eV an atom; and C after SiHCl3, by 0.70 eV an atom. The model keeps such atoms on top, for another dose to remove, so a real film may be less pure, or that solid.", "self-limited growth, without the window's other conditions": {"rev-vdW-DF2": "275 to 400 °C", "r²SCAN+rVV10": "325 to 400 °C", "optB88-vdW": "250 to 400 °C", "RPBE": "400 °C"}}}